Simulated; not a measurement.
{"material": "YIn on ZnS(110)", "family": "metallic compounds on III–V and II–VI semiconductors", "design": {"semiconductor": "ZnS", "face": "(110)", "contact": "YIn"}, "name": "YIn on ZnS(110)", "semiconductor": "ZnS", "semiconductor_face": "(110)", "contact": "YIn", "contact_structure": "relaxed from COD 1539397", "contact_space_group": "Pm-3m", "spin": "none, so any magnetic order is left out", "terminating_element": null, "segregated_element": null, "method": "Periodic cells of alternating semiconductor and contact, each with two interfaces and its own orientation of the contact, which takes the strain. The learned potential PET-MAD chose each cell's endings and arrangement. Our DFT code then relaxed all but the semiconductor's middle in r²SCAN (PAW, 480 eV). A barrier joins r²SCAN's Fermi level to the bulk's HSE06 band edges through the electrostatic potential in that middle, with spin–orbit coupling in the valence edge. It and the interface energy are means of the cell's two interfaces. The interface energy is against the bulk semiconductor and the strained contact, whose strain energy is the learned potential's, at the chemical potentials given, and against the pure element for any added atoms. A relaxation has settled once its forces are under 0.12 eV/Å and the next step promises under 0.03 eV, or once they are under 0.35 eV/Å and two steps have gained under 0.03 eV.", "check_against_measurements": {"summary": "This method failed its comparison with measurements on such contacts. Against 47 published barriers of cleanly laid contacts on III–V crystals, nearly all pure metals and two on an antimony-covered face, it was 0.30 eV off (root mean square), and 0.19 eV too low on average. The difference between two contacts on one crystal was 0.22 eV off, which is worse than the 0.17 eV of predicting none, though the difference between two semiconductors under one metal did beat that. These compounds, the ordered alloys and interface energies are unchecked. So these values are this method's, and aren't known to be a real contact's.", "properties": {}}, "notes": ["every interface is clean and at 0 K; the search lets the outer 3 to 4 Å of each crystal mix, which for a reactive metal can take up most or all of the contact, as that may be only 11 Å thick", "the search is short and can miss the lowest arrangement, and the barriers have no image lowering or band bending", "the k-mesh is shifted to leave out the zone's centre, so states at a band's very edge aren't sampled; a negative barrier means that the Fermi level lies in the band, and its size is rough", "VASP supplied the band edges' small steps from the k-mesh to the true extrema, and the spin–orbit shift", "the comparison with measurements above has no II–VI crystal; in a separate one, electron barriers on ZnS, ZnTe and CdTe were nearly 0.4 eV too low"], "caution": "Some of these results are doubtful; see the notes after them.", "electron_barrier_eV": 0.88, "hole_barrier_eV": 2.48, "hse06_band_gap_eV": 3.36, "interface_energy_J_per_m2": -1.59, "values_are": "means over the cells", "cells_without_a_result": 0, "barrier_standard_error_eV": 0.23, "barrier_standard_error_is": "from these cells' scatter", "chemical_potentials_against_the_elements_eV": {"Zn": -0.98, "S": -0.98, "Y": -0.62, "In": -0.62}, "cells": [{"contact_face": "(110)", "contact_strains_percent": [1.5, 1.5], "area_angstrom2": 41.1, "formula": "In12S27Y15Zn22", "electron_barrier_eV": 0.52, "hole_barrier_eV": 2.83, "interface_energy_J_per_m2": -1.58, "rough_electron_barriers_at_the_semiconductors_upper_and_lower_faces_from_the_field_in_its_middle_eV": [0.22, 0.83], "k_mesh": [4, 4, 1], "largest_force_eV_per_angstrom": 0.031, "relaxation_settled": true, "thickest_mixed_layer_angstrom": 2.1, "contact_atoms": 27, "contact_atoms_over_3.6_angstrom_from_the_semiconductors": 17, "structure_from_the_learned_potential": {"lattice_angstrom": [[3.81, 5.388, 0.0], [-3.81, 5.388, 0.0], [-1.825, 1.543, 42.019]], "species": ["In", "In", "Y", "Y", "In", "In", "S", "Y", "Y", "Y", "S", "S", "S", "S", "Zn", "Zn", "Zn", "Zn", "S", "S", "S", "S", "Zn", "Zn", "S", "S", "Zn", "Zn", "S", "S", "Zn", "Zn", "S", "S", "Zn", "Zn", "S", "S", "Zn", "Zn", "S", "S", "Zn", "Zn", "S", "S", "Zn", "Zn", "S", "S", "Zn", "Zn", "Zn", "Zn", "S", "S", "S", "S", "Y", "Y", "Y", "Y", "In", "In", "Y", "In", "Y", "In", "In", "In", "Y", "Y", "In", "In", "Y", "Y"], "cartesian_positions_angstrom": [[3.405, 5.86, -17.175], [0.385, 5.875, -17.1], [-1.907, 8.208, -17.151], [-1.868, 3.535, -16.748], [-0.184, 7.436, -14.575], [0.059, 1.656, -14.59], [-1.518, 4.186, -14.234], [1.358, 4.563, -13.824], [-1.898, 6.032, -12.196], [1.907, 7.9, -12.052], [-0.086, 9.679, -11.643], [0.062, 4.273, -11.423], [-1.915, 6.74, -9.589], [1.927, 6.806, -9.546], [-0.037, 10.734, -9.532], [0.042, 5.448, -9.392], [-1.909, 8.075, -7.637], [1.911, 8.116, -7.609], [-0.013, 9.422, -7.636], [0.016, 4.043, -7.586], [-1.908, 6.734, -5.734], [1.909, 6.747, -5.725], [-3.815, 5.386, -5.716], [0.006, 5.404, -5.689], [0.0, 9.429, -3.81], [0.0, 4.041, -3.81], [1.905, 2.694, -3.81], [1.905, 8.082, -3.81], [-1.905, 6.735, -1.905], [1.905, 6.735, -1.905], [0.0, 0.0, -1.905], [0.0, 5.388, -1.905], [0.0, 9.429, 0.0], [0.0, 4.041, 0.0], [-1.905, 8.082, 0.0], [-1.905, 2.694, 0.0], [-1.905, 6.735, 1.905], [1.905, 6.735, 1.905], [-3.81, 5.388, 1.905], [0.0, 5.388, 1.905], [0.0, 9.429, 3.81], [0.0, 4.041, 3.81], [1.905, 2.694, 3.81], [-1.905, 2.694, 3.81], [-1.904, 6.74, 5.752], [1.903, 6.738, 5.75], [-3.809, 5.399, 5.677], [-0.001, 5.395, 5.682], [-0.002, 9.412, 7.591], [0.0, 4.016, 7.598], [-1.902, 8.066, 7.654], [1.902, 8.067, 7.651], [0.005, 10.699, 9.437], [0.007, 5.283, 9.458], [-1.904, 6.818, 9.654], [1.901, 6.821, 9.651], [-0.023, 4.433, 11.602], [-0.014, 9.838, 11.565], [-0.014, 7.178, 11.769], [-0.014, 1.793, 11.795], [0.083, 4.332, 14.301], [0.088, 9.887, 14.226], [1.831, 7.16, 14.37], [-1.733, 7.164, 14.381], [0.049, 1.224, 16.99], [2.08, 3.762, 16.89], [0.051, 6.375, 17.12], [-1.956, 3.76, 16.887], [-2.014, 6.368, 19.704], [2.134, 6.36, 19.707], [0.073, 8.995, 19.58], [0.064, 3.825, 19.636], [-2.117, 4.154, 22.368], [2.239, 4.144, 22.358], [0.052, 6.607, 22.16], [0.054, 1.664, 22.39]]}, "structure_relaxed_in_r2scan": {"lattice_angstrom": [[3.81, 5.388, 0.0], [-3.81, 5.388, 0.0], [-1.834, 1.62, 41.924]], "species": ["In", "In", "Y", "Y", "In", "In", "S", "Y", "Y", "Y", "S", "S", "S", "S", "Zn", "Zn", "Zn", "Zn", "S", "S", "S", "S", "Zn", "Zn", "S", "S", "Zn", "Zn", "S", "S", "Zn", "Zn", "S", "S", "Zn", "Zn", "S", "S", "Zn", "Zn", "S", "S", "Zn", "Zn", "S", "S", "Zn", "Zn", "S", "S", "Zn", "Zn", "Zn", "Zn", "S", "S", "S", "S", "Y", "Y", "Y", "Y", "In", "In", "Y", "In", "Y", "In", "In", "In", "Y", "Y", "In", "In", "Y", "Y"], "cartesian_positions_angstrom": [[3.399, 5.796, -17.2], [0.378, 5.782, -17.078], [-1.935, 8.132, -17.164], [-1.91, 3.523, -16.711], [-0.199, 7.428, -14.63], [0.014, 1.585, -14.629], [-1.466, 4.228, -14.182], [1.355, 4.504, -13.887], [-1.88, 6.077, -12.206], [1.883, 7.914, -12.102], [-0.102, 9.707, -11.632], [0.049, 4.274, -11.414], [-1.908, 6.722, -9.55], [1.926, 6.811, -9.547], [-0.042, 10.737, -9.538], [0.055, 5.426, -9.408], [-1.903, 8.069, -7.645], [1.912, 8.11, -7.631], [-0.011, 9.425, -7.625], [0.02, 4.037, -7.572], [-1.905, 6.735, -5.718], [1.91, 6.75, -5.72], [-3.813, 5.389, -5.725], [0.008, 5.404, -5.697], [0.0, 9.429, -3.81], [0.0, 4.041, -3.81], [1.905, 2.694, -3.81], [1.905, 8.082, -3.81], [-1.905, 6.735, -1.905], [1.905, 6.735, -1.905], [0.0, 0.0, -1.905], [0.0, 5.388, -1.905], [0.0, 9.429, 0.0], [0.0, 4.041, 0.0], [-1.905, 8.082, 0.0], [-1.905, 2.694, 0.0], [-1.905, 6.735, 1.905], [1.905, 6.735, 1.905], [-3.81, 5.388, 1.905], [0.0, 5.388, 1.905], [0.0, 9.429, 3.81], [0.0, 4.041, 3.81], [1.905, 2.694, 3.81], [-1.905, 2.694, 3.81], [-1.9, 6.741, 5.73], [1.909, 6.742, 5.731], [-3.805, 5.401, 5.693], [0.005, 5.4, 5.695], [0.009, 9.407, 7.576], [0.008, 4.015, 7.578], [-1.894, 8.057, 7.669], [1.912, 8.056, 7.67], [0.014, 10.702, 9.431], [0.013, 5.296, 9.442], [-1.891, 6.791, 9.608], [1.917, 6.79, 9.609], [0.016, 4.404, 11.557], [0.015, 9.798, 11.537], [0.019, 7.152, 11.806], [0.019, 1.769, 11.826], [0.033, 4.398, 14.249], [0.035, 9.83, 14.205], [1.89, 7.145, 14.343], [-1.837, 7.15, 14.344], [0.029, 1.216, 16.943], [2.01, 3.793, 16.847], [0.024, 6.427, 17.035], [-1.949, 3.792, 16.847], [-2.057, 6.378, 19.66], [2.131, 6.373, 19.669], [0.035, 8.971, 19.539], [0.038, 3.858, 19.607], [-2.184, 4.191, 22.33], [2.267, 4.174, 22.326], [0.03, 6.597, 22.066], [0.042, 1.698, 22.33]]}}, {"contact_face": "(100)", "contact_strains_percent": [1.5, -4.3], "area_angstrom2": 82.1, "formula": "In18S55Y24Zn46", "electron_barrier_eV": 1.32, "hole_barrier_eV": 2.04, "interface_energy_J_per_m2": -1.63, "rough_electron_barriers_at_the_semiconductors_upper_and_lower_faces_from_the_field_in_its_middle_eV": [1.04, 1.59], "k_mesh": [4, 4, 1], "largest_force_eV_per_angstrom": 0.072, "relaxation_settled": true, "thickest_mixed_layer_angstrom": 2.7, "contact_atoms": 42, "contact_atoms_over_3.6_angstrom_from_the_semiconductors": 19, "structure_from_the_learned_potential": {"lattice_angstrom": [[7.62, 0.0, 0.0], [0.0, 10.776, 0.0], [3.645, -4.173, 38.6]], "species": ["In", "In", "In", "In", "In", "In", "Zn", "Y", "Y", "S", "S", "Y", "Y", "Y", "Y", "S", "S", "S", "S", "S", "S", "S", "S", "Zn", "Zn", "Zn", "Zn", "Zn", "Zn", "Zn", "Zn", "S", "S", "S", "S", "S", "S", "S", "S", "Zn", "Zn", "Zn", "Zn", "S", "S", "S", "S", "Zn", "Zn", "Zn", "Zn", "S", "S", "S", "S", "Zn", "Zn", "Zn", "Zn", "S", "S", "S", "S", "Zn", "Zn", "Zn", "Zn", "S", "S", "S", "S", "Zn", "Zn", "Zn", "Zn", "S", "S", "S", "S", "Zn", "Zn", "Zn", "Zn", "S", "S", "S", "S", "Zn", "Zn", "Zn", "Zn", "S", "S", "S", "S", "Zn", "Zn", "Zn", "Zn", "Zn", "Zn", "S", "Zn", "S", "S", "S", "Y", "Zn", "S", "S", "Zn", "Y", "Y", "Y", "S", "S", "S", "Y", "Y", "In", "In", "In", "In", "In", "In", "Y", "Y", "Y", "Y", "Y", "Y", "In", "In", "In", "In", "In", "In", "Y", "Y", "Y", "Y", "Y", "Y"], "cartesian_positions_angstrom": [[-0.1, 6.82, -15.566], [3.903, 6.818, -15.561], [7.351, 2.899, -15.136], [4.051, 2.914, -15.154], [7.306, 10.375, -15.187], [4.122, 10.381, -15.18], [1.898, 1.236, -14.095], [1.904, 4.692, -13.162], [5.717, 4.848, -12.962], [3.746, 6.782, -12.994], [0.066, 6.784, -12.997], [1.903, 8.879, -13.062], [5.714, 8.602, -12.559], [0.018, 1.466, -11.899], [3.78, 1.462, -11.906], [0.036, 4.004, -11.309], [3.779, 3.999, -11.312], [0.097, 9.671, -11.253], [3.714, 9.669, -11.251], [5.715, 6.86, -9.769], [1.907, 6.852, -9.664], [5.717, 1.346, -9.648], [1.907, 1.41, -9.622], [0.023, 5.568, -9.492], [3.79, 5.564, -9.494], [0.037, 10.755, -9.209], [3.778, 10.755, -9.21], [5.715, 7.999, -7.732], [1.906, 7.981, -7.678], [5.716, 2.757, -7.712], [1.906, 2.799, -7.686], [7.607, 4.099, -7.658], [3.826, 4.098, -7.658], [7.62, 9.357, -7.479], [3.812, 9.358, -7.479], [5.716, 6.737, -5.744], [5.716, 1.393, -5.772], [1.906, 6.718, -5.707], [1.906, 1.395, -5.772], [-0.0, 0.045, -5.665], [-0.005, 5.385, -5.711], [3.815, 0.046, -5.665], [3.818, 5.386, -5.712], [0.0, 9.429, -3.81], [0.0, 4.041, -3.81], [3.81, 9.429, -3.81], [3.81, 4.041, -3.81], [1.905, 2.694, -3.81], [1.905, 8.082, -3.81], [5.715, 2.694, -3.81], [5.715, 8.082, -3.81], [1.905, 1.347, -1.905], [1.905, 6.735, -1.905], [5.715, 1.347, -1.905], [5.715, 6.735, -1.905], [3.81, 5.388, -1.905], [3.81, 0.0, -1.905], [7.62, 5.388, -1.905], [7.62, 0.0, -1.905], [3.81, 4.041, 0.0], [3.81, 9.429, 0.0], [0.0, 4.041, 0.0], [0.0, 9.429, 0.0], [5.715, 8.082, 0.0], [5.715, 2.694, 0.0], [1.905, 8.082, 0.0], [1.905, 2.694, 0.0], [5.715, 6.735, 1.905], [5.715, 1.347, 1.905], [1.905, 6.735, 1.905], [1.905, 1.347, 1.905], [0.0, 0.0, 1.905], [0.0, 5.388, 1.905], [3.81, 0.0, 1.905], [3.81, 5.388, 1.905], [0.0, 9.429, 3.81], [0.0, 4.041, 3.81], [3.81, 9.429, 3.81], [3.81, 4.041, 3.81], [1.905, 2.694, 3.81], [1.905, 8.082, 3.81], [5.715, 2.694, 3.81], [5.715, 8.082, 3.81], [1.892, 1.364, 5.747], [1.912, 6.741, 5.739], [5.711, 1.314, 5.693], [5.72, 6.748, 5.744], [3.814, 5.399, 5.703], [3.779, -0.002, 5.701], [0.011, 5.393, 5.702], [0.012, -0.009, 5.706], [3.756, 9.422, 7.612], [0.023, 9.418, 7.626], [3.825, 4.009, 7.611], [7.62, 4.093, 7.614], [5.694, 8.152, 7.6], [5.776, 2.69, 7.542], [1.865, 2.716, 7.647], [1.88, 7.998, 7.701], [3.892, 10.888, 9.372], [0.05, 10.826, 9.441], [5.811, 1.398, 9.493], [7.237, 5.181, 9.759], [1.953, 1.399, 9.648], [1.683, 6.672, 9.664], [5.66, 7.038, 9.666], [3.883, 5.141, 10.043], [6.11, 3.357, 10.989], [3.897, 9.845, 11.527], [7.531, 9.826, 11.686], [4.002, 3.062, 12.321], [1.875, 7.951, 12.055], [5.633, 7.874, 12.232], [1.945, 0.83, 12.403], [7.537, 2.51, 12.756], [3.689, 6.048, 12.664], [7.593, 6.244, 12.752], [5.671, 0.63, 13.216], [1.648, 4.41, 13.553], [3.463, 2.266, 15.025], [3.167, 9.702, 15.084], [7.708, 9.756, 15.347], [7.515, 6.387, 15.458], [7.636, 2.271, 15.471], [3.495, 6.368, 15.46], [1.725, 4.328, 17.194], [1.825, 0.762, 17.591], [1.729, 8.033, 17.522], [5.478, 4.258, 16.846], [5.446, 0.722, 17.032], [5.493, 8.073, 17.064], [3.841, 6.089, 19.126], [3.861, 2.62, 19.245], [3.85, 9.77, 19.321], [7.216, 6.082, 19.106], [7.236, 2.581, 19.212], [7.247, 9.812, 19.274], [1.727, 4.403, 21.037], [1.729, 0.678, 21.274], [1.73, 7.913, 21.015], [5.553, 4.451, 21.366], [5.545, 0.734, 21.414], [5.556, 7.908, 21.368]]}, "structure_relaxed_in_r2scan": {"lattice_angstrom": [[7.62, 0.0, 0.0], [0.0, 10.776, 0.0], [3.654, -4.158, 38.609]], "species": ["In", "In", "In", "In", "In", "In", "Zn", "Y", "Y", "S", "S", "Y", "Y", "Y", "Y", "S", "S", "S", "S", "S", "S", "S", "S", "Zn", "Zn", "Zn", "Zn", "Zn", "Zn", "Zn", "Zn", "S", "S", "S", "S", "S", "S", "S", "S", "Zn", "Zn", "Zn", "Zn", "S", "S", "S", "S", "Zn", "Zn", "Zn", "Zn", "S", "S", "S", "S", "Zn", "Zn", "Zn", "Zn", "S", "S", "S", "S", "Zn", "Zn", "Zn", "Zn", "S", "S", "S", "S", "Zn", "Zn", "Zn", "Zn", "S", "S", "S", "S", "Zn", "Zn", "Zn", "Zn", "S", "S", "S", "S", "Zn", "Zn", "Zn", "Zn", "S", "S", "S", "S", "Zn", "Zn", "Zn", "Zn", "Zn", "Zn", "S", "Zn", "S", "S", "S", "Y", "Zn", "S", "S", "Zn", "Y", "Y", "Y", "S", "S", "S", "Y", "Y", "In", "In", "In", "In", "In", "In", "Y", "Y", "Y", "Y", "Y", "Y", "In", "In", "In", "In", "In", "In", "Y", "Y", "Y", "Y", "Y", "Y"], "cartesian_positions_angstrom": [[-0.146, 6.824, -15.587], [3.942, 6.814, -15.58], [7.332, 2.924, -15.131], [4.062, 2.945, -15.155], [7.29, 10.37, -15.207], [4.126, 10.368, -15.211], [1.903, 1.228, -14.093], [1.904, 4.694, -13.145], [5.714, 4.823, -12.982], [3.738, 6.779, -13.0], [0.067, 6.778, -13.005], [1.903, 8.897, -13.07], [5.715, 8.603, -12.622], [0.021, 1.478, -11.927], [3.82, 1.472, -11.965], [0.03, 4.003, -11.295], [3.779, 3.992, -11.299], [0.068, 9.682, -11.269], [3.742, 9.688, -11.274], [5.715, 6.848, -9.738], [1.908, 6.844, -9.648], [5.718, 1.345, -9.61], [1.904, 1.391, -9.601], [0.02, 5.557, -9.491], [3.793, 5.552, -9.495], [0.028, 10.748, -9.213], [3.784, 10.755, -9.221], [5.714, 7.997, -7.73], [1.907, 7.98, -7.679], [5.716, 2.755, -7.705], [1.904, 2.786, -7.692], [7.609, 4.088, -7.641], [3.821, 4.086, -7.642], [7.621, 9.351, -7.476], [3.81, 9.356, -7.481], [5.715, 6.733, -5.729], [5.716, 1.387, -5.758], [1.906, 6.715, -5.697], [1.905, 1.39, -5.76], [-0.0, 0.044, -5.672], [-0.006, 5.388, -5.714], [3.812, 0.044, -5.673], [3.816, 5.386, -5.715], [0.0, 9.429, -3.81], [0.0, 4.041, -3.81], [3.81, 9.429, -3.81], [3.81, 4.041, -3.81], [1.905, 2.694, -3.81], [1.905, 8.082, -3.81], [5.715, 2.694, -3.81], [5.715, 8.082, -3.81], [1.905, 1.347, -1.905], [1.905, 6.735, -1.905], [5.715, 1.347, -1.905], [5.715, 6.735, -1.905], [3.81, 5.388, -1.905], [3.81, 0.0, -1.905], [7.62, 5.388, -1.905], [7.62, 0.0, -1.905], [3.81, 4.041, 0.0], [3.81, 9.429, 0.0], [0.0, 4.041, 0.0], [0.0, 9.429, 0.0], [5.715, 8.082, 0.0], [5.715, 2.694, 0.0], [1.905, 8.082, 0.0], [1.905, 2.694, 0.0], [5.715, 6.735, 1.905], [5.715, 1.347, 1.905], [1.905, 6.735, 1.905], [1.905, 1.347, 1.905], [0.0, 0.0, 1.905], [0.0, 5.388, 1.905], [3.81, 0.0, 1.905], [3.81, 5.388, 1.905], [0.0, 9.429, 3.81], [0.0, 4.041, 3.81], [3.81, 9.429, 3.81], [3.81, 4.041, 3.81], [1.905, 2.694, 3.81], [1.905, 8.082, 3.81], [5.715, 2.694, 3.81], [5.715, 8.082, 3.81], [1.894, 1.359, 5.736], [1.916, 6.736, 5.73], [5.706, 1.303, 5.677], [5.717, 6.746, 5.739], [3.815, 5.394, 5.715], [3.776, -0.011, 5.713], [0.011, 5.396, 5.71], [0.012, -0.01, 5.71], [3.75, 9.405, 7.619], [0.021, 9.396, 7.608], [3.832, 4.014, 7.615], [7.62, 4.082, 7.608], [5.69, 8.133, 7.616], [5.776, 2.69, 7.524], [1.877, 2.726, 7.636], [1.875, 7.969, 7.715], [3.892, 10.881, 9.388], [0.05, 10.828, 9.404], [5.807, 1.394, 9.443], [7.164, 5.137, 9.776], [1.955, 1.392, 9.595], [1.666, 6.645, 9.653], [5.637, 7.034, 9.676], [3.863, 5.104, 10.094], [6.057, 3.272, 11.025], [3.893, 9.88, 11.558], [7.539, 9.875, 11.61], [3.963, 3.033, 12.383], [1.86, 8.014, 12.017], [5.631, 7.903, 12.223], [1.97, 0.895, 12.362], [7.539, 2.55, 12.759], [3.672, 6.118, 12.66], [7.592, 6.297, 12.785], [5.742, 0.622, 13.204], [1.646, 4.44, 13.53], [3.467, 2.264, 15.048], [3.222, 9.691, 15.125], [7.798, 9.766, 15.272], [7.535, 6.371, 15.494], [7.648, 2.35, 15.498], [3.521, 6.354, 15.472], [1.756, 4.318, 17.252], [1.836, 0.73, 17.61], [1.73, 8.011, 17.504], [5.484, 4.275, 16.885], [5.478, 0.731, 17.051], [5.505, 8.098, 17.025], [3.884, 6.127, 19.126], [3.871, 2.606, 19.259], [3.898, 9.751, 19.326], [7.193, 6.122, 19.12], [7.251, 2.571, 19.212], [7.206, 9.786, 19.271], [1.735, 4.426, 20.998], [1.734, 0.681, 21.239], [1.734, 7.952, 20.997], [5.556, 4.438, 21.364], [5.558, 0.746, 21.413], [5.56, 7.928, 21.417]]}}, {"contact_face": "(110)", "contact_strains_percent": [1.5, 1.5], "area_angstrom2": 61.6, "formula": "In15S44Y18Zn37", "electron_barrier_eV": 0.79, "hole_barrier_eV": 2.56, "interface_energy_J_per_m2": -1.57, "rough_electron_barriers_at_the_semiconductors_upper_and_lower_faces_from_the_field_in_its_middle_eV": [0.63, 0.96], "k_mesh": [4, 4, 1], "largest_force_eV_per_angstrom": 0.05, "relaxation_settled": true, "thickest_mixed_layer_angstrom": 7.0, "contact_atoms": 33, "contact_atoms_over_3.6_angstrom_from_the_semiconductors": 11, "structure_from_the_learned_potential": {"lattice_angstrom": [[3.81, 5.388, 0.0], [-7.62, 5.388, 0.0], [-1.711, -2.176, 41.43]], "species": ["Zn", "In", "In", "Y", "In", "Y", "Zn", "Y", "S", "In", "In", "S", "S", "Y", "S", "Zn", "Y", "Y", "S", "Zn", "S", "S", "S", "S", "Zn", "S", "Zn", "Zn", "Zn", "Zn", "Zn", "S", "S", "S", "S", "S", "S", "Zn", "Zn", "Zn", "S", "S", "S", "Zn", "Zn", "Zn", "S", "S", "S", "Zn", "Zn", "Zn", "S", "S", "S", "Zn", "Zn", "Zn", "S", "S", "S", "Zn", "Zn", "Zn", "S", "S", "S", "Zn", "Zn", "Zn", "S", "S", "S", "Zn", "Zn", "Zn", "S", "Zn", "S", "S", "Zn", "Zn", "Zn", "Zn", "S", "S", "S", "Y", "Zn", "S", "S", "Y", "Y", "S", "In", "S", "Y", "In", "Y", "In", "Y", "In", "In", "In", "In", "Y", "Y", "Y", "In", "In", "In", "Y", "Y", "Y"], "cartesian_positions_angstrom": [[-0.698, 7.155, -19.136], [-0.476, 1.053, -18.453], [-5.07, 7.318, -18.304], [0.422, 4.491, -18.071], [-2.659, 3.385, -17.985], [-2.425, 9.277, -17.712], [-2.497, 6.215, -17.415], [0.776, 1.617, -15.56], [0.568, 4.35, -15.489], [-1.101, 7.366, -15.077], [-2.412, 4.221, -15.157], [-2.768, 9.75, -15.084], [-4.705, 7.116, -14.055], [2.456, 4.271, -13.623], [-0.698, 1.499, -13.321], [-1.828, 5.548, -12.878], [-5.939, 5.887, -12.131], [0.815, 7.32, -12.098], [0.216, 4.708, -11.884], [-2.209, 7.704, -11.682], [-3.737, 4.43, -11.561], [-3.788, 9.34, -11.314], [1.922, 6.821, -9.61], [-5.759, 6.738, -9.595], [0.061, 5.359, -9.582], [-1.832, 6.766, -9.47], [-3.768, 5.452, -9.432], [-3.869, 10.764, -9.396], [-1.909, 2.709, -7.654], [-5.736, 8.068, -7.635], [-1.884, 8.102, -7.581], [0.008, 4.044, -7.688], [-3.8, 4.062, -7.6], [-3.826, 9.395, -7.567], [-1.891, 6.73, -5.705], [-5.721, 6.732, -5.728], [-1.909, 1.362, -5.741], [-3.804, 5.403, -5.691], [-7.633, 5.397, -5.69], [0.012, 5.376, -5.734], [-3.81, 4.041, -3.81], [-3.81, 9.429, -3.81], [0.0, 4.041, -3.81], [-1.905, 8.082, -3.81], [-5.715, 8.082, -3.81], [-1.905, 2.694, -3.81], [-1.905, 6.735, -1.905], [-5.715, 6.735, -1.905], [-1.905, 1.347, -1.905], [-3.81, 5.388, -1.905], [-3.81, 10.776, -1.905], [0.0, 5.388, -1.905], [-3.81, 4.041, 0.0], [-3.81, 9.429, 0.0], [0.0, 4.041, 0.0], [-1.905, 8.082, 0.0], [-5.715, 8.082, 0.0], [-1.905, 2.694, 0.0], [-1.905, 6.735, 1.905], [-5.715, 6.735, 1.905], [-1.905, 1.347, 1.905], [-3.81, 5.388, 1.905], [-7.62, 5.388, 1.905], [0.0, 5.388, 1.905], [-3.81, 4.041, 3.81], [-3.81, 9.429, 3.81], [0.0, 4.041, 3.81], [-1.905, 8.082, 3.81], [-5.715, 8.082, 3.81], [-1.905, 2.694, 3.81], [-1.92, 6.738, 5.737], [-5.692, 6.756, 5.723], [-1.916, 1.306, 5.738], [-3.803, 5.384, 5.682], [-7.594, 5.406, 5.677], [-0.039, 5.367, 5.732], [-3.796, 3.95, 7.554], [-5.693, 8.185, 7.542], [-3.777, 9.518, 7.636], [-0.018, 4.074, 7.714], [-1.941, 8.052, 7.654], [-1.861, 2.602, 7.621], [-3.849, 5.403, 9.273], [-7.514, 5.557, 9.456], [-5.592, 6.891, 9.482], [-1.949, 6.77, 9.599], [-1.66, 1.653, 9.876], [-1.038, 4.341, 10.251], [1.676, 3.34, 11.05], [-3.537, 4.296, 11.392], [-3.718, 9.589, 11.443], [-3.5, 6.905, 11.915], [-1.13, 1.082, 12.559], [-6.084, 6.891, 12.809], [0.349, 4.202, 13.228], [-1.258, 6.96, 13.267], [-5.433, 4.234, 13.37], [-3.274, 5.871, 15.272], [-6.17, 7.073, 15.48], [-1.537, 3.321, 15.349], [0.125, 6.393, 15.451], [3.026, 4.611, 15.247], [-5.138, 5.57, 18.119], [1.042, 3.907, 17.731], [-3.967, 2.61, 18.148], [-0.977, 1.19, 17.949], [-1.914, 5.118, 17.975], [-3.298, 8.414, 17.606], [-8.051, 4.416, 20.496], [-1.806, 3.016, 20.363], [-3.277, 6.778, 20.421], [0.232, 5.641, 20.553], [-4.856, 3.806, 21.037], [-6.419, 7.325, 20.617]]}, "structure_relaxed_in_r2scan": {"lattice_angstrom": [[3.81, 5.388, 0.0], [-7.62, 5.388, 0.0], [-1.666, -2.178, 41.423]], "species": ["Zn", "In", "In", "Y", "In", "Y", "Zn", "Y", "S", "In", "In", "S", "S", "Y", "S", "Zn", "Y", "Y", "S", "Zn", "S", "S", "S", "S", "Zn", "S", "Zn", "Zn", "Zn", "Zn", "Zn", "S", "S", "S", "S", "S", "S", "Zn", "Zn", "Zn", "S", "S", "S", "Zn", "Zn", "Zn", "S", "S", "S", "Zn", "Zn", "Zn", "S", "S", "S", "Zn", "Zn", "Zn", "S", "S", "S", "Zn", "Zn", "Zn", "S", "S", "S", "Zn", "Zn", "Zn", "S", "S", "S", "Zn", "Zn", "Zn", "S", "Zn", "S", "S", "Zn", "Zn", "Zn", "Zn", "S", "S", "S", "Y", "Zn", "S", "S", "Y", "Y", "S", "In", "S", "Y", "In", "Y", "In", "Y", "In", "In", "In", "In", "Y", "Y", "Y", "In", "In", "In", "Y", "Y", "Y"], "cartesian_positions_angstrom": [[-0.702, 7.185, -19.144], [-0.445, 1.06, -18.44], [-5.114, 7.392, -18.304], [0.443, 4.611, -18.036], [-2.644, 3.405, -17.964], [-2.477, 9.214, -17.671], [-2.378, 6.229, -17.374], [0.789, 1.627, -15.589], [0.55, 4.361, -15.45], [-1.004, 7.374, -15.097], [-2.341, 4.219, -15.154], [-2.741, 9.779, -15.031], [-4.694, 7.137, -14.069], [2.466, 4.28, -13.619], [-0.697, 1.506, -13.343], [-1.825, 5.519, -12.852], [-5.94, 5.892, -12.164], [0.803, 7.333, -12.15], [0.234, 4.701, -11.851], [-2.21, 7.665, -11.644], [-3.773, 4.417, -11.55], [-3.773, 9.323, -11.305], [1.923, 6.818, -9.604], [-5.772, 6.721, -9.58], [0.063, 5.367, -9.583], [-1.865, 6.727, -9.433], [-3.803, 5.427, -9.43], [-3.882, 10.744, -9.418], [-1.909, 2.701, -7.669], [-5.741, 8.06, -7.646], [-1.9, 8.087, -7.583], [0.009, 4.04, -7.675], [-3.813, 4.042, -7.59], [-3.835, 9.393, -7.564], [-1.896, 6.724, -5.691], [-5.725, 6.731, -5.724], [-1.909, 1.364, -5.737], [-3.809, 5.399, -5.702], [-7.637, 5.398, -5.699], [0.011, 5.377, -5.743], [-3.81, 4.041, -3.81], [-3.81, 9.429, -3.81], [0.0, 4.041, -3.81], [-1.905, 8.082, -3.81], [-5.715, 8.082, -3.81], [-1.905, 2.694, -3.81], [-1.905, 6.735, -1.905], [-5.715, 6.735, -1.905], [-1.905, 1.347, -1.905], [-3.81, 5.388, -1.905], [-3.81, 10.776, -1.905], [0.0, 5.388, -1.905], [-3.81, 4.041, 0.0], [-3.81, 9.429, 0.0], [0.0, 4.041, 0.0], [-1.905, 8.082, 0.0], [-5.715, 8.082, 0.0], [-1.905, 2.694, 0.0], [-1.905, 6.735, 1.905], [-5.715, 6.735, 1.905], [-1.905, 1.347, 1.905], [-3.81, 5.388, 1.905], [-7.62, 5.388, 1.905], [0.0, 5.388, 1.905], [-3.81, 4.041, 3.81], [-3.81, 9.429, 3.81], [0.0, 4.041, 3.81], [-1.905, 8.082, 3.81], [-5.715, 8.082, 3.81], [-1.905, 2.694, 3.81], [-1.922, 6.746, 5.733], [-5.687, 6.753, 5.711], [-1.913, 1.298, 5.71], [-3.801, 5.382, 5.7], [-7.585, 5.402, 5.692], [-0.045, 5.369, 5.739], [-3.782, 3.928, 7.544], [-5.688, 8.177, 7.561], [-3.775, 9.524, 7.638], [-0.017, 4.05, 7.651], [-1.945, 8.054, 7.676], [-1.841, 2.579, 7.608], [-3.864, 5.348, 9.296], [-7.502, 5.579, 9.471], [-5.566, 6.863, 9.47], [-1.975, 6.78, 9.598], [-1.668, 1.66, 9.835], [-1.004, 4.354, 10.226], [1.663, 3.546, 10.863], [-3.537, 4.332, 11.429], [-3.709, 9.648, 11.452], [-3.559, 6.961, 11.889], [-1.156, 1.166, 12.565], [-6.112, 6.998, 12.808], [0.226, 4.239, 13.159], [-1.431, 7.069, 13.439], [-5.469, 4.311, 13.372], [-3.27, 5.845, 15.257], [-6.14, 7.088, 15.502], [-1.557, 3.302, 15.33], [0.158, 6.352, 15.467], [3.064, 4.61, 15.25], [-5.186, 5.536, 18.199], [1.032, 3.908, 17.752], [-3.97, 2.598, 18.168], [-0.944, 1.182, 17.946], [-1.972, 5.133, 17.989], [-3.3, 8.412, 17.612], [-8.005, 4.42, 20.489], [-1.775, 2.994, 20.366], [-3.271, 6.775, 20.418], [0.276, 5.626, 20.557], [-4.822, 3.772, 21.133], [-6.37, 7.352, 20.628]]}}], "notes_on_the_results": {"notes": ["in cells 1, 2 and 3 the two interfaces together are rich in the semiconductor's anions, as the search could choose among a face's endings and add atoms; a real contact with fewer to draw on could have another barrier", "the chemical potentials given are in the middle of the range that the two crystals allow; the search could add or remove atoms at those, as if from a reservoir, and the interface energy includes what that gained; had the two crystals been their only source, with pure elements left over, the same cells would give about −0.4 J/m², or less if those elements reacted in turn", "in all of its cells the two crystals have mixed, so the interface isn't abrupt: the barrier there is that of the mixed layer found, and not of the contact's own crystal and face, and the interface energy includes the heat of that reaction, as far as this thin cell and short search let it go", "the calculated gap is 0.2 to 0.4 eV narrower than the measured one"]}, "run_times": ["structure search with the learned potential PET-MAD, 4 runs (76 to 147 atoms): 287 to 596 s each on 16 vCPUs (AMD EPYC, Intel Xeon).", "r²SCAN relaxation in our DFT code, 3 runs (76 to 143 atoms): 108 to 254 s each on 16 vCPUs (AMD EPYC, Intel Xeon).", "r²SCAN single point in our DFT code (76 atoms): 132 s on 16 vCPUs (AMD EPYC).", "r²SCAN single point in our DFT code, 2 runs (114 to 143 atoms): 116 to 412 s each on 16 vCPUs (AMD EPYC, Intel Xeon)."]}